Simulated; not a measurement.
{"formula": "Ga2Ge2O7", "space_group": "P2_1/c", "property": "Bader charges", "method": {"name": "r²SCAN, with Bader's analysis of the density", "program": "our DFT code", "known_error": "In our tests on over 100 crystals, our DFT code's and VASP's mean charges of an element differed by 0.01 e in the median, and by about 0.3 e at most, in perchlorates, where our DFT code's match a calculation with all the electrons."}, "notes": ["Sites are numbered by element in the order of the structure's list, and are given only where an element's atoms differ by 0.05 e or more.", "A Bader charge is not an oxidation state: in a salt it's usually smaller, and in an alloy it also counts how the atoms share the space.", "Our own script averages the atoms' charges, and gives any maximum of the density on a bond between two like atoms of a non-metal or metalloid to those atoms.", "The remaining notes are on the crystal's structure and ground state.", "The gap in r²SCAN is typically 20 to 30% too narrow, by our tests."], "caution": "The crystal's structure or ground state is in some doubt; see the notes after the results.", "structure": {"cell": {"a": 4.984, "b": 9.688, "c": 5.583, "beta": 103.08}, "sites": [["Ga", "4e", 0.3407, 0.1859, 0.6564], ["Ge", "4e", 0.1577, 0.6033, 0.323], ["O", "2a", 0, 0, 0], ["O", "4e", 0.1005, 0.2186, 0.3253], ["O", "4e", 0.3073, 0.5012, 0.1384], ["O", "4e", 0.42, 0.7096, 0.5006]], "relaxed_in": "r²SCAN", "starting_structure": "a calculated one from the Alexandria database"}, "values": {"mean_charges_e": {"Ga": 2.03, "Ge": 2.55, "O": -1.31}, "charges_of_unlike_sites_e": {"O1": -1.35, "O2": -1.31, "O3": -1.28, "O4": -1.31}, "mean_basin_volumes_Å3": {"Ga": 8.0, "Ge": 7.3, "O": 14.4}}, "ground_state": {"method": "r²SCAN", "program": "our DFT code", "energy_above_hull_meV_per_atom": 56, "magnetic_order": "none"}, "notes_on_the_results": {"notes": ["The remaining notes are on the crystal's structure and ground state.", "Another structure of this formula, one built by analogy in space group C2/c, lies 20 meV per atom below the crystal."]}, "run_times": {"this_property": ["Our DFT code, r²SCAN single point with Bader charges (22 atoms, 144 k-points): 11 s on 16 vCPUs (AMD EPYC)."]}}